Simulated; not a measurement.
{"formula": "LaSc5Zn6", "space_group": "Immm", "property": "Bader charges", "method": {"name": "r²SCAN, with Bader's analysis of the density", "program": "our DFT code", "known_error": "In our tests on over 100 crystals, our DFT code's and VASP's mean charges of an element differed by 0.01 e in the median, and by about 0.3 e at most, in perchlorates, where our DFT code's match a calculation with all the electrons."}, "notes": ["Sites are numbered by element in the order of the structure's list, and are given only where an element's atoms differ by 0.05 e or more.", "A Bader charge is not an oxidation state: in a salt it's usually smaller, and in an alloy it also counts how the atoms share the space.", "Our own script averages the atoms' charges, and gives any maximum of the density on a bond between two like atoms of a non-metal or metalloid to those atoms.", "Electrons between the atoms, as in an electride, count as an atom's unless the density has a maximum there."], "caution": "The crystal's structure or ground state is in some doubt; see the notes after the results.", "values": {"mean_charges_e": {"La": 1.02, "Sc": 1.43, "Zn": -1.36}, "charges_of_unlike_sites_e": {"Zn1": -1.4, "Zn2": -1.34}, "mean_basin_volumes_Å3": {"La": 23.5, "Sc": 12.8, "Zn": 25.0}}, "structure": {"cell": {"a": 4.807, "b": 6.848, "c": 14.421}, "sites": [["La", "2a", 0, 0, 0], ["Sc", "2d", 0.5, 0, 0.5], ["Sc", "4i", 0, 0, 0.3295], ["Sc", "4j", 0.5, 0, 0.1608], ["Zn", "4h", 0, 0.2136, 0.5], ["Zn", "8l", 0, 0.2717, 0.1752]], "relaxed_in": "r²SCAN", "starting_structure": "a calculated one from the Alexandria database"}, "ground_state": {"method": "r²SCAN", "program": "our DFT code", "energy_above_hull_meV_per_atom": 52, "magnetic_order": "ferromagnetic", "kind_of_order_is_decided_in_this_method": false}, "notes_on_the_results": {"notes": ["The remaining notes are on the crystal's structure and ground state.", "The magnetic order is undecided, since the lowest states are too close to rank with confidence. DFT often gives a metal weak moments that the real one lacks, so this one's may not be real."]}, "run_times": {"this_property": ["Our DFT code, r²SCAN single point with Bader charges (12 atoms, 432 k-points, spin-polarised): 49 s on 16 vCPUs (AMD EPYC)."]}}